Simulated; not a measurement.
{"formula": "SnP2Se6", "space_group": "R3", "property": "second-order optical susceptibility", "method": {"name": "r²SCAN perturbation theory to third order, for the electrons at low frequency with the ions held, on the structure from r²SCAN+rVV10", "program": "The DFT code, with our own scripts for the figures over directions", "known_error": "In our tests on CdTe, ZnGeP₂, GaAs and ZnO, whose gaps in r²SCAN are under 1.5 eV, the largest entries were 1.2, 1.2, 1.35 and 3.2 times those measured with infrared light (ZnO's by Zu et al., arXiv:2304.14532), and a smaller entry was far rougher."}, "notes": ["The response has local fields but no excitons, and keeps r²SCAN's own gap, which is about 1.1 eV on its k-mesh, though a mesh can miss the band edges.", "d is half of χ⁽²⁾, in Voigt's notation with x along a and z along c. Symmetry, and Kleinman's at low frequency, gives the entries that aren't listed, and all change sign in the inverted crystal.", "A powder's d is Kurtz and Perry's root mean square over orientations, which ignores phase matching. The largest d is a size, without its sign.", "Where a cation has a lone pair, as Pb, Bi and Sn can, r²SCAN can greatly overstate the polar distortion, as it did in PbTiO₃ and Sn₂P₂S₆.", "The values leave out spin–orbit coupling."], "caution": "The crystal's structure or ground state is in some doubt; see the notes after the results.", "structure": {"cell": {"a": 6.359, "c": 20.079}, "sites": [["Sn", "3a", 0, 0, 0], ["P", "3a", 0, 0, 0.2758], ["P", "3a", 0, 0, 0.3876], ["Se", "9b", 0.0018, 0.6614, 0.5796], ["Se", "9b", 0.0036, 0.3362, 0.0852]], "relaxed_in": "r²SCAN+rVV10", "starting_structure": "a calculated one, made by putting other elements into a structure from the Materials Project or the Crystallography Open Database and relaxing it with the learned potential PET-OMat"}, "values": {"powder_d_pm_per_V": 38.8, "largest_d_with_pump_and_harmonic_polarised_alike_pm_per_V": 51.5, "light_polarised_for_that_d": "at θ = 88° from z and φ = −28° from x", "d_pm_per_V": {"d22": 51.1, "d33": -37.8, "d11": 6.15, "d31": 1.95}, "refractive_indices_for_light_polarised": {"across c": 3.046, "along c": 2.483}, "miller_ratio_pm_per_V": 0.102}, "ground_state": {"method": "r²SCAN+rVV10", "program": "dft", "energy_above_hull_meV_per_atom": 0, "magnetic_order": "none"}, "notes_on_the_results": {"notes": ["Miller's ratio is the powder's d over the cube of the mean linear susceptibility. The run bounds its own numerical error at 0.02 pm/V in an entry of d.", "The remaining notes are on the crystal's structure and ground state.", "At its size, the gap in r²SCAN+rVV10 is typically 20 to 40% too narrow, by our tests, and can be under half the real one."]}, "run_times": {"this_property": ["r²SCAN DFPT Raman tensors and χ⁽²⁾ with their ground state (9 atoms, 4×4×4 k-mesh, 6×6×6 k-mesh for the density and further k-points of its own for the field's response): 13 min on 16 vCPUs (AMD EPYC)."]}}